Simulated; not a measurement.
{"material": "amorphous Hf₅₉La₂₄Al₁₇ oxide", "family": "amorphous high-κ oxides", "design": {"base": "Hf", "second": "Al", "second_percent": 17, "third": "La", "third_percent": 24, "fourth": null, "fourth_percent": 0, "nitrogen": 0}, "nominal_atomic_percent": {"Al": 6.08, "Hf": 21.11, "La": 8.59, "O": 64.22}, "method": "The learned potential PET-MAD-S 1.6 cooled 6 melts of about 100 atoms (starting temperature 4200 to 4500 K) at 93 to 99 K/ps, with its pressure corrected to DFT's, to 45% of their starting temperature, and then to 300 K in a few ps. r²SCAN+rVV10 then relaxed each glass's atoms and volume at 0 K. Springs kept the hot anions from pairing. So fast a quench leaves more disorder than a real glass has, and the composition may really crystallise or unmix. VASP then calculated the cells in r²SCAN+rVV10 at one k-point, without spin. A cell counts as relaxed if no force is over 0.15 eV/Å. A learned potential proposes how the ions follow a strain or a field, and directions in which it slides are pinned. That can leave one cell's modulus a fifth too high. The moduli are Voigt's averages, an upper bound. Neighbours are counted within 1.32 times the cation's usual distance to its three nearest anions, and their means are over the cations. The mean bond length averages each kind of bond's median. The formation energy is from the elements' crystals and molecules, whose runs had their own cutoff and k-meshes, with no correction. The electrons' responses are plain r²SCAN's. The spectrum is of independent electrons on a finer mesh, with the empty bands raised by HSE06's shift. Tauc's line is fitted where α is 30,000 to 200,000 per cm, and no gap is given where it ends well below the cells' lowest transitions. The index is at 633 nm, from ε∞ in a finite field, with that spectrum's dispersion.", "check_against_measurements": {"summary": "Against measurements on dense films and bulk glasses of oxides and oxynitrides, this method's mean error, and its root-mean-square error in a change, were: density 1% low and 5% (45 cases); Young's modulus 18% low and 21% (29 cases); index 1% high and 3% (34 cases); dielectric constant κ 3% low and 37% (76 cases); Tauc gap 13% low and 23% (31 cases, and 1 with no value). Over amorphous materials of all sorts, they were 1% high and 2% for 50 bond lengths, and 1% high and 13% for 53 coordination numbers. No formation energy or thermal conductivity was compared.", "properties": {"density": {"bar": "met", "least_change_taken_as_resolved": "12%"}, "Young's modulus": {"bar": "missed, with an error in a change of 21% (23% among films), against a bar of 11% and 64% for predicting no change", "least_change_taken_as_resolved": "26%"}, "refractive index": {"bar": "missed, with an error in a change of 4.1% among films, against a bar of 3.5% and 19% for predicting no change", "least_change_taken_as_resolved": "7%"}, "dielectric constant κ": {"bar": "missed, with an error in a change of 37% (45% among films), against a bar of 15% and 90% for predicting no change", "least_change_taken_as_resolved": "57%"}, "Tauc gap": {"bar": "missed, with an error in a change of 23%, against a bar of 9% and 39% for predicting no change", "least_change_taken_as_resolved": "26%"}, "mean bond length": {"bar": "missed, with an error in a change of 2.7% among films, against a bar of 2% and 22% for predicting no change", "least_change_taken_as_resolved": "4%"}, "mean coordination number": {"bar": "missed, with an error in a change of 13% (15% among films), against a bar of 10% and 69% for predicting no change", "least_change_taken_as_resolved": "17%"}}}, "density_g_per_cm3": {"mean": 7.69, "standard_error": 0.062, "cells": 6}, "youngs_modulus_gpa": {"mean": 122.997, "standard_error": 5.17, "cells": 6}, "refractive_index": {"mean": 2.016, "standard_error": 0.012, "cells": 4}, "static_dielectric_constant": {"mean": 19.2, "standard_error": 0.622, "cells": 4}, "tauc_gap_ev": {"mean": 5.498, "standard_error": 0.039, "cells": 4}, "mean_coordination": {"mean": 6.168, "standard_error": 0.059, "cells": 6}, "mean_bond_length_angstrom": {"mean": 2.177, "standard_error": 0.007, "cells": 6}, "formation_energy_ev_per_atom": {"mean": -3.664, "standard_error": 0.008, "cells": 6}, "reuss_lower_bound_on_youngs_modulus_gpa": 110.123, "neighbours": {"Al": {"O": {"number": 4.432, "median_distance_angstrom": 1.794}}, "Hf": {"O": {"number": 6.183, "median_distance_angstrom": 2.093}}, "La": {"O": {"number": 7.392, "median_distance_angstrom": 2.516}}, "O": {"Al": {"number": 0.427, "median_distance_angstrom": 1.794}, "Hf": {"number": 2.029, "median_distance_angstrom": 2.093}, "La": {"number": 0.982, "median_distance_angstrom": 2.516}}}, "spectrum": {"note": "Near and below the gap it includes the defect states that so fast a quench leaves.", "photon_energy_ev": [4.5, 5.0, 5.5, 6.0, 6.5, 7.0, 7.5, 8.0, 8.5], "epsilon_2": [0.0, 0.0, 0.048, 0.326, 1.132, 2.531, 3.77, 4.482, 4.844]}, "notes_on_the_results": {"remarks": ["HSE06's highest filled and lowest empty levels at Γ, which may be a defect's, lie 5.39, 5.32, 5.26, 5.21 eV apart in the cells. It puts the six levels on each side of the gap 1.14 eV further apart, on average, than r²SCAN does.", "Tauc's line is fitted to the cells' mean r²SCAN spectrum of independent electrons, raised by that much, where α is 30,000 to 200,000 cm⁻¹. α first reaches 10,000 cm⁻¹ at 5.65 eV and 100,000 cm⁻¹ at 6.35 eV.", "The cells' own indices are 1.999, 2.024, 2.046, 1.992, and those cells' mean density is 7.708 g/cm³."]}, "run_times": ["melt and quench on the learned potential PET-MAD-S 1.6 (with VASP's single points, to correct its pressure), 6 runs (98 to 103 atoms): 3,618 to 9,944 s each on 4 vCPUs (AMD EPYC, Intel Xeon).", "r²SCAN+rVV10 relaxation in VASP, 6 runs (98 to 103 atoms): 651 to 1,550 s each on 16 vCPUs (AMD EPYC).", "r²SCAN response to a field in VASP, 4 runs (98 to 103 atoms): 1,856 to 2,552 s each on 16 vCPUs (AMD EPYC).", "r²SCAN+rVV10 force constants in VASP, 4 runs (98 to 103 atoms): 1,028 to 1,394 s each on 16 vCPUs (AMD EPYC).", "r²SCAN+rVV10 elastic constants in VASP, 6 runs (98 to 103 atoms): 1,202 to 4,630 s each on 16 vCPUs (AMD EPYC, Intel Xeon).", "HSE06 levels in VASP, 4 runs (98 to 103 atoms): 217 to 456 s each on 16 vCPUs (AMD EPYC, Intel Xeon).", "r²SCAN optical spectrum in VASP, 4 runs (98 to 103 atoms): 873 to 1,263 s each on 16 vCPUs (AMD EPYC)."]}